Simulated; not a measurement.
{"formula": "CaYPd2", "space_group": "P4/mmm", "property": "plasma frequency and Fermi velocity", "method": {"name": "r²SCAN", "program": "The DFT code and BoltzTraP2 26.3.1", "known_error": "In our tests on 28 metals, its plasma frequencies missed the measured ones by 13% in the median and were mostly too high, most of all in the magnets Fe and FeSn, at 1.7 and 2.6 times the measured."}, "notes": ["BoltzTraP2 interpolated the bands from 231 irreducible k-points. The sums over the Fermi surface are at 300 K, without spin–orbit coupling. The plasma frequency is Drude's, unscreened. All electrons are taken to have one mean free path λ, which isn't calculated. Correlations that make electrons heavier are left out."], "caution": "The crystal's structure or ground state is in some doubt; see the notes after the results.", "values": {"plasma_frequency_eV": 5.73, "rms_fermi_velocity_1e5_m_per_s": 7.69, "resistivity_times_mean_free_path_1e-16_ohm_m2": 11.9, "lowest_plasma_frequency_eV": 5.48, "highest_plasma_frequency_eV": 5.85, "resistivity_times_mean_free_path_along_best_axis_1e-16_ohm_m2": 11.4, "resistivity_times_mean_free_path_along_worst_axis_1e-16_ohm_m2": 13.1}, "structure": {"cell": {"a": 4.948, "c": 3.481}, "sites": [["Ca", "1a", 0, 0, 0], ["Y", "1c", 0.5, 0.5, 0], ["Pd", "2e", 0, 0.5, 0.5]], "relaxed_in": "r²SCAN", "starting_structure": "a calculated one from the Alexandria database"}, "ground_state": {"method": "r²SCAN", "program": "dft", "energy_above_hull_meV_per_atom": 26, "magnetic_order": "none"}, "notes_on_the_results": {"notes": ["The plasma frequency is 5.85 eV in the ab plane and 5.48 along c, with a root mean square of 5.73. On their own k-mesh, these sums have 0.45 states per eV and atom at the Fermi level.", "The resistivity times λ is 11.4 × 10⁻¹⁶ Ω m² in the ab plane and 13.1 along c, with a harmonic mean of 11.9.", "The remaining notes are on the crystal's structure and ground state.", "The crystal lies 26 meV per atom above another structure of this formula, one from Alexandria in space group P4/mmm too but with its atoms arranged differently."]}, "run_times": {"this_property": ["r²SCAN single point with band energies, 3 runs (4 atoms, 504 k-points): from 9 s (bands at 320 k-points) to 18 s (bands at 231 k-points) on 4 vCPUs, summing to 38 s.", "BoltzTraP2, band interpolation and Boltzmann transport, 2 runs (4 atoms): 8 s (4 bands, 231 irreducible k-points) and 9 s (5 bands, 100 irreducible k-points) on 4 vCPUs (AMD EPYC).", "Together these used 3.7 vCPU-minutes."]}}